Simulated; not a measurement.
{"formula": "Sr2Mn3(HPO4)2(PO4)2", "space_group": "P2_1/c", "property": "magnetic ground state among collinear orders", "method": {"name": "r²SCAN+U (U = 1.7 eV on Mn)", "program": "dft", "known_error": "On oxides and halides with a U in our tests, it told rightly whether a magnet has a net moment or is an antiferromagnet in 158 of 184, missed measured ordered moments by 0.3 μB on average, and gave an order to 10 of 11 that really have none. Its competing phases and elements may have used any of our builds. Put on one zero, their energies agreed within 0.13 meV per atom in nine of ten, but about one magnetic run in fifty ended in another state."}, "notes": ["The moments are spins alone, and a site's is that within a sphere whose radius is about 0.4 of its atom's shortest bond.", "A label such as Mn1 counts that element's sites, in the structure's order.", "In our tests on oxides of divalent Mn or Ni, the gap in r²SCAN with a U was mostly too narrow, by up to 1.8 eV."], "caution": "Some of these results are doubtful; see the notes after them.", "structure": {"cell": {"a": 7.86, "b": 8.758, "c": 9.655, "beta": 101.67}, "sites": [["Sr", "4e", 0.4265, 0.0231, 0.2662], ["Mn", "2a", 0, 0, 0], ["Mn", "4e", 0.106, 0.6437, 0.0952], ["H", "4e", 0.3954, 0.1575, 0.9285], ["P", "4e", 0.144, 0.2029, 0.7305], ["P", "4e", 0.3503, 0.7155, 0.438], ["O", "4e", 0.0601, 0.1799, 0.8601], ["O", "4e", 0.063, 0.0945, 0.6091], ["O", "4e", 0.1205, 0.1293, 0.1849], ["O", "4e", 0.2427, 0.6246, 0.5244], ["O", "4e", 0.299, 0.6965, 0.2783], ["O", "4e", 0.3419, 0.1715, 0.7746], ["O", "4e", 0.3513, 0.6167, 0.9855], ["O", "4e", 0.4563, 0.1547, 0.0331]], "relaxed_in": "r²SCAN+U (U = 1.7 eV on Mn)", "starting_structure": "a measured one from the Crystallography Open Database"}, "values": {"magnetic_order": "antiferromagnetic", "kind_of_order_is_decided_in_this_method": true, "net_moment_μB_per_formula_unit": 0.0, "site_moments_μB": {"Mn1": [4.29, -4.29], "Mn2": [4.24, -4.24], "O2": [0.04, -0.04]}, "list_of_orders": [{"order": "spins opposed in all of the Mn1–Mn2 pairs at 3.31 Å, none at 4.34 Å and all of the Mn2–Mn2 pairs at 7.26 Å", "energy_meV_per_magnetic_atom": -2.7}, {"order": "the ground state's order (spins opposed in all of the Mn1–Mn2 pairs at 3.31 Å, none at 4.34 Å and none of the Mn2–Mn2 pairs at 7.26 Å)", "energy_meV_per_magnetic_atom": -2.7}, {"order": "spins opposed in 3/4 of the Mn1–Mn2 pairs at 3.31 Å, 1/4 at 4.34 Å and half of the Mn2–Mn2 pairs at 7.26 Å", "energy_meV_per_magnetic_atom": -1.5}, {"order": "parallel spins", "energy_meV_per_magnetic_atom": 0}]}, "ground_state": {"method": "r²SCAN+U", "program": "dft", "energy_above_hull_meV_per_atom": 0}, "notes_on_the_results": {"notes": ["By their coarse meshes of k-points, the list's energies can be several meV off.", "Spins are opposed in all of the Mn1–Mn2 pairs at 3.31 Å and in none of the Mn2–Mn2 pairs at 3.35 Å. The spins form alternating (001) layers, 0.9 to 2.9 Å apart.", "This is the lowest state found from 19 collinear starts. The list's distances and energies, per Mn, are from rougher runs with fewer k-points, on the structure relaxed from parallel spins. With the full k-points, and relaxed only where that promised a gain, this state lies 2.7 meV per Mn below parallel spins. Relaxing this order promised next to no gain, so its structure is the one to which the parallel start relaxed. In rougher runs, whose k-points may differ, another magnetic order lies only 2.7 meV per Mn above the one that is given, and has a gap in r²SCAN+U that is about 0.4 eV narrower. The list leaves out further states, from −1.4 up."]}}